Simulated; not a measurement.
{"formula": "Y3Zn2In", "space_group": "P4/mmm", "property": "magnetic ground state among collinear orders", "method": {"name": "r²SCAN", "program": "dft", "known_error": "On metals with no moment on V to Ni or in an f shell in our tests, it told rightly whether a magnet has a net moment or is an antiferromagnet in 4 of 7, gave moments to 7 of 18 that have no magnetic order, and made weak magnets' moments several times too large. Its competing phases and elements may have used any of our builds. Put on one zero, their energies agreed within 0.13 meV per atom in nine of ten, but about one magnetic run in fifty ended in another state."}, "notes": ["The moments are spins alone, and a site's is that within a sphere whose radius is about 0.4 of its atom's shortest bond.", "A label such as Y2 counts that element's sites, in the structure's order."], "caution": "Some of these results are doubtful; see the notes after them.", "structure": {"cell": {"a": 3.568, "c": 11.255}, "sites": [["Y", "1a", 0, 0, 0], ["Y", "2g", 0, 0, 0.3151], ["Zn", "2h", 0.5, 0.5, 0.153], ["In", "1d", 0.5, 0.5, 0.5]], "relaxed_in": "r²SCAN", "starting_structure": "a calculated one from the Alexandria database"}, "values": {"magnetic_order": "antiferromagnetic", "kind_of_order_is_decided_in_this_method": true, "net_moment_μB_per_formula_unit": 0.0, "site_moments_μB": {"Y2": [0.1, -0.1], "Zn": [0.01, -0.01]}, "list_of_orders": [{"order": "the ground state's order (spins opposed in all of the Y2–Y2 pairs at 4.16 Å, all at 7.09 Å and none at 7.14 Å)", "energy_meV_per_magnetic_atom": -0.7}, {"order": "parallel spins", "energy_meV_per_magnetic_atom": 0}, {"order": "spins opposed in none of the Y2–Y2 pairs at 4.16 Å, all at 7.09 Å and none at 7.14 Å", "energy_meV_per_magnetic_atom": 0.7}]}, "ground_state": {"method": "r²SCAN", "program": "dft", "energy_above_hull_meV_per_atom": 16}, "notes_on_the_results": {"notes": ["By their coarse meshes of k-points, the list's energies can be several meV off.", "Spins are parallel out to 3.57 Å, and opposed in all of the Y2–Y2 pairs at 4.16 Å and in none at 5.05 Å. Each spin is spread over several atoms or lies between them. The spin density's absolute value adds up to 0.50 μB per formula unit, and the moments within atomic spheres, without their signs, to 0.21. The state that counts as parallel spins has a net moment of 0.30 μB per formula unit. DFT often gives a metal weak moments that the real one lacks, so this one's may not be real.", "This is the lowest state found from ten collinear starts. The list's distances and energies, per magnetic atom, are from rougher runs with fewer k-points, on the structure relaxed from parallel spins. With the full k-points, and relaxed only where that promised a gain, this state lies 2.4 meV per magnetic atom below parallel spins. Relaxing this order promised next to no gain, so its structure is the one to which the parallel start relaxed. The list leaves out the starts that lost their opposed spins, or that were compared only on other k-points. On the structure relaxed from parallel spins, this order lies 2.4 meV per magnetic atom below them with the full k-points, and 2.2 below them with a finer mesh. The atoms that count as magnetic here are 2/3 of the Y."]}}